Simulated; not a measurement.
{"formula": "DyNiB4", "space_group": "I4/mmm", "property": "phonon spectrum", "method": {"name": "harmonic phonons by finite displacements in r²SCAN", "program": "Our DFT code for the forces and phonopy 4.13 for the interpolation, with our own scripts for the force constants and sums", "known_error": "In our tests on crystals that r²SCAN makes metals without moments, the entropy at 298 K was typically 2% from the measured one and at worst 13% too low (13 crystals), the highest optical frequency at Γ, without any longitudinal shift, typically 4% and at worst 14% (14), and the zone's boundary wasn't tested."}, "notes": ["The force constants are from frozen waves at 4 distinct wavevectors, on a superlattice that is at least 13 Å across.", "The electrons are smeared by 0.15 eV, which weakens any anomaly that comes from the Fermi surface.", "The sums over the modes are given whether or not the crystal survives to each temperature, and leave out anharmonicity, thermal expansion and the electrons' part.", "The sums also lack the part of the 4f electrons that are held in the core.", "The k-points can move a metal's low modes far: in our tests a denser mesh raised one by half in one metal, and made a large imaginary one real in another.", "An instability that the Fermi surface causes between the calculated wavevectors could be missed, as could a weak one to a uniform strain.", "The Debye temperature is that of a Debye spectrum with the same mean frequency, and can lie far from the usual one, which rests on the sound waves.", "The dispersion's lines are in the reciprocal axes of the conventional cell, and run from Γ up to the wave that doubles the primitive cell. A point with * is interpolated, which is least sure for the lowest branches, and can make a real mode imaginary.", "Wavevectors q are in the reciprocal axes of the conventional cell.", "Our tests of these vibrations against measurement had no crystal with a partly filled 4f shell in the core.", "The remaining notes are on the crystal's structure and ground state.", "Dy is calculated as trivalent, with its 4f electrons held in the core, so their moment and levels are left out. Its PAW file is pslibrary's, regenerated with an added f projector that was set by agreement with VASP."], "values": {"has_imaginary_modes": false, "highest_frequency_cm-1": 1142, "optical_frequencies_at_gamma_cm-1": [110, 110, 113, 116, 126, 126, 126, 126, 127, 163, 165, 165, 172, 185, 199, 199, 254, 264, 272, 283, 295, 295, 330, 344, 395, 400, 400, 407, 409, 434, 434, 436, 442, 482, 482, 483, 483, 492, 558, 558, 576, 577, 579, 586, 597, 597, 614, 615, 615, 641, 656, 656, 666, 681, 681, 766, 789, 810, 810, 857, 858, 930, 985, 985, 986, 1026, 1054, 1054, 1142], "frequencies_at_zone_boundary_cm-1": {"q = (1/2, 0, 1/2)": [95, 97, 100, 106, 109, 114, 118, 121, 121, 127, 128, 129, 176, 185, 185, 186, 189, 196, 211, 218, 258, 270, 274, 302, 345, 349, 383, 384, 396, 396, 401, 404, 417, 419, 435, 451, 470, 473, 479, 493, 511, 521, 535, 566, 570, 572, 575, 577, 584, 597, 613, 617, 640, 651, 652, 652, 741, 746, 746, 760, 795, 832, 835, 882, 957, 958, 965, 985, 1007, 1073, 1084, 1122], "q = (1/2, 1/2, 0)": [101, 102, 103, 106, 110, 114, 116, 116, 119, 121, 122, 131, 172, 182, 188, 188, 193, 199, 207, 215, 264, 288, 292, 298, 306, 307, 360, 364, 375, 385, 392, 396, 398, 402, 416, 451, 491, 497, 524, 529, 542, 542, 550, 552, 562, 579, 583, 590, 601, 602, 606, 618, 644, 650, 653, 662, 688, 690, 763, 766, 827, 835, 858, 860, 930, 976, 986, 990, 996, 1064, 1099, 1120], "q = (0, 0, 1)": [103, 103, 106, 106, 110, 112, 118, 127, 127, 132, 132, 135, 167, 167, 169, 169, 177, 190, 210, 231, 235, 272, 298, 298, 303, 303, 343, 378, 378, 409, 417, 424, 434, 434, 441, 441, 477, 485, 491, 504, 506, 506, 553, 561, 577, 583, 583, 600, 611, 617, 617, 633, 639, 639, 652, 657, 681, 712, 748, 775, 775, 860, 860, 913, 913, 915, 981, 986, 999, 1096, 1096, 1111]}, "dispersion_cm-1": {"(ζ, 0, 0)": {"ζ = 0": [0, 0, 0, 110, 110, 113, 116, 126, 126, 126, 126, 127, 163, 165, 165, 172, 185, 199, 199, 254, 264, 272, 283, 295, 295, 330, 344, 395, 400, 400, 407, 409, 434, 434, 436, 442, 482, 482, 483, 483, 492, 558, 558, 576, 577, 579, 586, 597, 597, 614, 615, 615, 641, 656, 656, 666, 681, 681, 766, 789, 810, 810, 857, 858, 930, 985, 985, 986, 1026, 1054, 1054, 1142], "ζ = 1/2*": [82, 83, 106, 110, 111, 114, 115, 118, 121, 127, 129, 130, 164, 175, 183, 189, 195, 200, 209, 220, 260, 270, 272, 288, 304, 324, 350, 368, 384, 391, 395, 407, 417, 432, 436, 448, 485, 487, 490, 506, 541, 544, 547, 557, 568, 580, 584, 593, 605, 606, 615, 617, 644, 654, 655, 657, 682, 695, 757, 776, 800, 852, 859, 859, 925, 983, 983, 987, 993, 1078, 1078, 1129], "ζ = 1": [103, 103, 106, 106, 110, 112, 118, 127, 127, 132, 132, 135, 167, 167, 169, 169, 177, 190, 210, 231, 235, 272, 298, 298, 303, 303, 343, 378, 378, 409, 417, 424, 434, 434, 441, 441, 477, 485, 491, 504, 506, 506, 553, 561, 577, 583, 583, 600, 611, 617, 617, 633, 639, 639, 652, 657, 681, 712, 748, 775, 775, 860, 860, 913, 913, 915, 981, 986, 999, 1096, 1096, 1111]}, "(ζ, ζ, 0)": {"ζ = 0": [0, 0, 0, 110, 110, 113, 116, 126, 126, 126, 126, 127, 163, 165, 165, 172, 185, 199, 199, 254, 264, 272, 283, 295, 295, 330, 344, 395, 400, 400, 407, 409, 434, 434, 436, 442, 482, 482, 483, 483, 492, 558, 558, 576, 577, 579, 586, 597, 597, 614, 615, 615, 641, 656, 656, 666, 681, 681, 766, 789, 810, 810, 857, 858, 930, 985, 985, 986, 1026, 1054, 1054, 1142], "ζ = 1/4*": [61, 67, 93, 111, 112, 113, 114, 121, 122, 123, 126, 129, 165, 174, 186, 189, 189, 192, 196, 238, 256, 274, 286, 290, 299, 336, 338, 385, 395, 396, 401, 402, 413, 415, 421, 445, 484, 491, 499, 513, 517, 555, 559, 559, 567, 582, 582, 595, 602, 608, 611, 615, 644, 653, 657, 661, 685, 686, 764, 773, 819, 826, 858, 859, 930, 981, 986, 988, 1008, 1059, 1076, 1135], "ζ = 1/2": [101, 102, 103, 106, 110, 114, 116, 116, 119, 121, 122, 131, 172, 182, 188, 188, 193, 199, 207, 215, 264, 288, 292, 298, 306, 307, 360, 364, 375, 385, 392, 396, 398, 402, 416, 451, 491, 497, 524, 529, 542, 542, 550, 552, 562, 579, 583, 590, 601, 602, 606, 618, 644, 650, 653, 662, 688, 690, 763, 766, 827, 835, 858, 860, 930, 976, 986, 990, 996, 1064, 1099, 1120]}, "(0, 0, ζ)": {"ζ = 0": [0, 0, 0, 110, 110, 113, 116, 126, 126, 126, 126, 127, 163, 165, 165, 172, 185, 199, 199, 254, 264, 272, 283, 295, 295, 330, 344, 395, 400, 400, 407, 409, 434, 434, 436, 442, 482, 482, 483, 483, 492, 558, 558, 576, 577, 579, 586, 597, 597, 614, 615, 615, 641, 656, 656, 666, 681, 681, 766, 789, 810, 810, 857, 858, 930, 985, 985, 986, 1026, 1054, 1054, 1142], "ζ = 1/2*": [74, 74, 105, 109, 109, 110, 112, 127, 127, 128, 129, 129, 165, 165, 174, 187, 187, 189, 190, 242, 250, 272, 298, 298, 359, 382, 384, 385, 385, 403, 403, 404, 416, 417, 418, 418, 453, 481, 481, 513, 530, 535, 535, 555, 567, 567, 572, 578, 586, 608, 613, 613, 643, 646, 646, 658, 745, 745, 746, 758, 794, 828, 828, 889, 951, 951, 969, 986, 1004, 1076, 1076, 1126], "ζ = 1": [103, 103, 106, 106, 110, 112, 118, 127, 127, 132, 132, 135, 167, 167, 169, 169, 177, 190, 210, 231, 235, 272, 298, 298, 303, 303, 343, 378, 378, 409, 417, 424, 434, 434, 441, 441, 477, 485, 491, 504, 506, 506, 553, 561, 577, 583, 583, 600, 611, 617, 617, 633, 639, 639, 652, 657, 681, 712, 748, 775, 775, 860, 860, 913, 913, 915, 981, 986, 999, 1096, 1096, 1111]}}, "density_of_states": {"bin_width_cm-1": 100, "percent_of_modes": [2, 23, 8, 9, 12, 14, 10, 5, 5, 6, 4, 1]}, "mean_frequency_cm-1": 481, "mean_frequency_by_element_cm-1": {"Dy": 118, "Ni": 243, "B": 631}, "debye_temperature_of_the_mean_frequency_K": 922, "widest_gap_cm-1": 28, "branch_groups": [{"branches": 12, "range_cm-1": [0, 136], "kinetic_energy_percent": {"Dy": 95}}, {"branches": 40, "range_cm-1": [163, 633], "kinetic_energy_percent": {"B": 70, "Ni": 29}}, {"branches": 4, "range_cm-1": [639, 666], "kinetic_energy_percent": {"B": 100}}, {"branches": 13, "range_cm-1": [681, 1026], "kinetic_energy_percent": {"B": 100}}, {"branches": 2, "range_cm-1": [1054, 1099], "kinetic_energy_percent": {"B": 100}}, {"branches": 1, "range_cm-1": [1111, 1142], "kinetic_energy_percent": {"B": 100}}], "zero_point_energy_meV_per_atom": 89.4, "vibrational_free_energy_meV_per_atom": {"50 K": 89, "100 K": 88, "200 K": 81, "298 K": 69, "600 K": -2, "1000 K": -147}, "vibrational_entropy_J_per_K_mol_atoms": {"50 K": 0.9, "100 K": 3.6, "200 K": 9.7, "298 K": 15.3, "600 K": 28.8, "1000 K": 40.5}, "isochoric_heat_capacity_J_per_K_mol_atoms": {"50 K": 2.3, "100 K": 6.0, "200 K": 12.0, "298 K": 16.2, "600 K": 21.8, "1000 K": 23.7}, "isochoric_specific_heat_at_298_K_J_per_g_K": 0.367, "mean_on_site_force_constant_N_per_m": {"Dy": 141, "Ni": 232, "B": 287}, "rms_displacement_along_one_axis_at_298_K_Å": {"Dy": 0.061, "Ni": 0.057, "B": 0.064}, "rms_displacement_along_one_axis_at_0_K_Å": {"Dy": 0.03, "Ni": 0.037, "B": 0.054}, "rms_displacement_by_axis_at_298_K_Å": {"Dy": {"c": 0.061, "perpendicular to c": 0.061}, "Ni": {"c": 0.065, "perpendicular to c": 0.053}, "B": {"c": 0.06, "perpendicular to c": 0.065}}}, "structure": {"cell": {"a": 7.5, "c": 8.493}, "sites": [["Dy", "4d", 0, 0.5, 0.25], ["Dy", "4e", 0, 0, 0.296], ["Ni", "8i", 0.2275, 0, 0], ["B", "16l", 0.2237, 0.3882, 0], ["B", "16m", 0.2329, 0.2329, 0.1525]], "relaxed_in": "r²SCAN", "starting_structure": "a calculated one from the Materials Project"}, "ground_state": {"method": "r²SCAN", "program": "our DFT code", "energy_above_hull_meV_per_atom": 0, "magnetic_order_without_4f_moments": "none"}, "notes_on_the_results": {"notes": ["The zone's boundary is listed only where a wave doubles the cell. The softest mode there has 89% of its kinetic energy on Dy, and moves the atoms mostly perpendicular to c. Dy moves furthest."]}, "run_times": {"this_property": ["Our DFT code, r²SCAN single point, 52 runs: from 18 s (24 atoms, 8×8×8 k-mesh) to 5.5 min (48 atoms, 256 k-points) on 16 vCPUs, summing to 2.6 h.", "phonopy, phonon spectrum and thermal properties from given force constants (24 atoms): 2 s on 4 vCPUs (Intel Xeon).", "phonopy, phonon density of states from given force constants (24 atoms): 1 s on 4 vCPUs (Intel Xeon).", "phonopy, phonon dispersion from given force constants (24 atoms): 2 s on 4 vCPUs (Intel Xeon).", "Together these used 42 vCPU-hours."]}}